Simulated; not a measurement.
{"formula": "ZnBeGe2N4", "space_group": "I-4", "property": "piezoelectric response", "method": {"name": "r²SCAN, from the Berry phases and stresses of strained cells, the Born charges and the vibrations at Γ, at 0 K", "program": "dft", "known_error": "In our tests of r²SCAN on three crystals like wurtzite, d₃₃ was 2 to 20% from the measured one, and a soft crystal's coefficients, or those whose electrons' and atoms' parts largely cancel, can be much further off."}, "notes": ["The coefficients are the independent ones of one domain, in Voigt's notation, with x along a and y in the plane of a and b. e is for a held strain, and d for a free crystal.", "The remaining notes are on the crystal's structure and ground state.", "The gap in r²SCAN is typically 20 to 30% too narrow, by our tests."], "caution": "Some of these results are doubtful; see the notes after them.", "structure": {"cell": {"a": 4.352, "c": 8.648}, "sites": [["Zn", "2a", 0, 0, 0], ["Be", "2c", 0, 0.5, 0.25], ["Ge", "2b", 0, 0, 0.5], ["Ge", "2d", 0, 0.5, 0.75], ["N", "8g", 0.2286, 0.2429, 0.3658]], "relaxed_in": "r²SCAN", "starting_structure": "a calculated one from the Open Quantum Materials Database"}, "values": {"largest_longitudinal_e_C_per_m2": 0.18, "largest_longitudinal_d_pC_per_N": 0.6, "largest_shear_d_pC_per_N": 1.4, "size_of_hydrostatic_d_pC_per_N": 0.0, "largest_longitudinal_g_mV_m_per_N": 6.9, "largest_thickness_coupling_k2_percent": 0.1, "largest_shear_thickness_coupling_k2_percent": 0.2, "largest_clamped_film_e31f_C_per_m2": 0.19, "largest_harvesting_figure_GPa": 0.4, "e_C_per_m2": {"e14": -0.1, "e15": 0.11, "e31": 0.07, "e36": -0.18}, "d_pC_per_N": {"d14": -0.6, "d15": 0.6, "d31": 0.4, "d36": -1.1}, "elastic_constants_GPa": {"C11": 295, "C12": 138, "C13": 149, "C33": 314, "C44": 172, "C66": 164, "C16": 0.5}}, "ground_state": {"method": "r²SCAN", "program": "dft", "energy_above_hull_meV_per_atom": 38, "magnetic_order": "none"}, "notes_on_the_results": {"notes": ["The longitudinal e is largest in size along (x, y, z) = (0.36, 0.73, 0.58), at −0.18 C/m². Of that, +0.81 comes from the electrons with the atoms held, and −0.99 from the atoms' shifts.", "A plate's most nearly longitudinal thickness vibration has a coupling k² of up to 0.1%, with the plate's normal along (x, y, z) = (0.33, 0.77, 0.55). Along it, the static permittivity with the cell held is 9.7, and the stiffness against stretching is 401 GPa. A shear thickness vibration's k² is up to 0.2%, with the normal along (x, y, z) = (−0.24, 0.68, 0.69). Its motion is along (x, y, z) = (0.95, 0.22, 0.20), with an e of 0.16 C/m² in size and a stiffness at zero field of 152 GPa. The static permittivity along that normal is 9.7.", "In a film that its substrate holds in the plane, the transverse coefficient e₃₁,f, which is the charge on its faces for a stretch in the plane, is up to 0.19 C/m² in size, with the film's normal along c. With that normal, e₃₁,f is −0.19 C/m² for a stretch along (x, y, z) = (0.57, 0.82, 0.00), against +0.19 for one across that. Of the −0.19, +0.84 comes from the electrons with the atoms held, and −1.03 from the atoms' shifts, to which the vibration at 490 cm⁻¹ (54% N, 24% Ge and 15% Be, by kinetic energy) gives −0.55. The harvesting figure e₃₁,f²/ε is up to 0.4 GPa, with the normal along c, where the film's relative permittivity is 9.8.", "In size, the largest longitudinal d is 0.6 pC/N, along (x, y, z) = (0.32, 0.75, 0.58). The largest voltage coefficient g of a plate with electrodes on its faces, which is d over the free crystal's permittivity, both along its normal, is 6.9 mV m/N, along (x, y, z) = (0.32, 0.75, 0.58). The largest shear coefficient of any cut is 1.4 pC/N in size, with the field along c, and the shear in the plane normal to the field. The crystal isn't polar, so an equal pressure on all sides gives no polarisation.", "The electrons' and the atoms' parts largely cancel, so e and the figures that follow from it are rough."]}, "run_times": {"this_property": ["r²SCAN DFPT Γ-point phonons, permittivity and Born charges with their ground state (8 atoms, 6×6×6 k-mesh, further k-points of its own for the field's response): 18 s on 16 vCPUs (AMD EPYC).", "r²SCAN single point with Berry-phase polarisation, 5 runs (8 atoms, 6×6×6 k-mesh): 14 to 33 s each on 4 vCPUs (AMD EPYC), summing to 1.9 min.", "Together these used 13 vCPU-minutes."]}}